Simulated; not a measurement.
{"formula": "TlCuNpSe3", "space_group": "Cmcm", "property": "orbital make-up of the electronic states", "method": {"name": "r²SCAN+rVV10, with Löwdin's projections of the states", "program": "our DFT code", "known_error": "In our tests on 61 crystals, our DFT code and VASP agreed within 0.05 eV on a centre and 1 point on a share nine times in ten, but another choice of orbitals often changes a share by 10 to 60% of itself, and typically moves a centre by 0.1 eV, or by 0.3 for an early metal's d and 0.7 for a metal's p."}, "notes": ["Our DFT code projects the states on free atoms' orbitals, made orthogonal by Löwdin's method, and our own script averages over energy, so counts and shares are approximate.", "A shell's centre is the mean energy of the middle 80% of its filled states, over all its element's atoms, and its marks are the means around their 10% and 90% points. Its count includes its share of the bonds, so a formally empty shell has one too.", "Energies are from the valence-band top, and states are counted down to −12 eV, or −17 for Tl 6s, Tl 6p, Np 6d and Se 4p. A shell may have gaps between its marks, so its centre is a mean and needn't be a level. Weight in a distant band can pull a mark far out, and the centre too.", "In reality the 5f states of Np are much changed by spin–orbit coupling and by correlation, which are left out, so their figures are only a rough guide.", "The shares of the highest filled and the lowest empty state are means over any states that are degenerate with them. Those within 0.3 eV can differ, since a flatter band nearby can outweigh that state.", "The rest of the states lies in shells that aren't named, such as most elements' outer s, or in no orbital, as between the atoms. Most metals' empty p shells aren't projected on, so their neighbours' counts and shares take in part of that weight.", "The d shell of Np is wide enough to take in part of the neighbours' states, so its weight in the filled states can be too high.", "These states are calculated without spin–orbit coupling, which would split Se 4p and Tl 6p.", "The remaining notes are on the crystal's structure and ground state.", "A partly filled 5f shell has several states in r²SCAN, and a calculation can end in one that is up to 0.1 eV per atom above the lowest, with another gap and another ranking of the magnetic orders.", "The ground state's moments on neptunium are the spins alone, without the orbital moments that spin–orbit coupling brings. The real moments on neptunium, and their order, may be quite different, or they may vanish.", "r²SCAN puts the filled 5f levels of neptunium too high and the empty ones too low, so the real gap may be much wider than r²SCAN's.", "r²SCAN+rVV10 can choose the wrong magnetic order, or give one to a crystal that really has none."], "caution": "The crystal's structure or ground state is in some doubt; see the notes after the results.", "structure": {"cell": {"a": 4.074, "b": 14.24, "c": 10.623}, "sites": [["Tl", "4c", 0, 0.2522, 0.25], ["Cu", "4c", 0, 0.5357, 0.25], ["Np", "4a", 0, 0, 0], ["Se", "4c", 0, 0.9354, 0.25], ["Se", "8f", 0, 0.3693, 0.5611]], "relaxed_in": "r²SCAN+rVV10", "starting_structure": "a calculated one from the Alexandria database"}, "values": {"filled_shells": {"Tl 6s": {"electrons_per_atom": 1.9, "centre_eV": -4.42, "lower_mark_eV": -5.8, "upper_mark_eV": -1.4}, "Tl 6p": {"electrons_per_atom": 0.9, "centre_eV": null, "lower_mark_eV": null, "upper_mark_eV": -1.1}, "Cu 3d": {"electrons_per_atom": 9.7, "centre_eV": -1.98, "lower_mark_eV": -3.2, "upper_mark_eV": -0.7}, "Np 6d": {"electrons_per_atom": 2.4, "centre_eV": null, "lower_mark_eV": null, "upper_mark_eV": -1.1}, "Np 5f": {"electrons_per_atom": 4.0, "centre_eV": -0.85, "lower_mark_eV": -2.0, "upper_mark_eV": -0.3}, "Se 4p": {"electrons_per_atom": 4.5, "centre_eV": -2.47, "lower_mark_eV": -4.4, "upper_mark_eV": -0.6}}, "shares_within_0.3_eV_of_the_valence_band_top_percent": {"Se 4p": 41, "Np 5f": 30, "Cu 3d": 20, "Tl 6s": 4, "Np 6d": 2, "Tl 6p": 1, "the rest": 2}, "shares_within_0.3_eV_of_the_conduction_band_bottom_percent": {"Np 5f": 81, "Se 4p": 10, "Np 6d": 3, "Cu 3d": 2, "Tl 6p": 1, "the rest": 3}, "shares_of_the_highest_filled_state_percent": {"Se 4p": 40, "Np 5f": 31, "Cu 3d": 14, "Tl 6s": 13, "Tl 6p": 1, "the rest": 2}, "shares_of_the_lowest_empty_state_percent": {"Np 5f": 85, "Np 6d": 5, "Se 4p": 4, "Tl 6p": 3, "Cu 3d": 2, "the rest": 1}}, "ground_state": {"method": "r²SCAN+rVV10", "program": "our DFT code", "energy_above_hull_meV_per_atom": 0, "magnetic_order": "antiferromagnetic"}, "notes_on_the_results": {"notes": ["Part of Tl 6p lies far down, among the s bands, which pull its lower mark down to −12.6 eV, and can pull its centre too, which comes out at −4.38 eV, so neither is given as a value.", "Part of Np 6d lies far down, among the s bands, which pull its lower mark down to −12.6 eV, and can pull its centre too, which comes out at −3.96 eV, so neither is given as a value.", "The remaining notes are on the crystal's structure and ground state.", "The ground state's band edges weren't searched for again with spin–orbit coupling, so its gap with that may be too wide."]}, "run_times": {"this_property": ["Our DFT code, r²SCAN+rVV10 single point with density of states (24 atoms, 48 k-points, 336-point k-mesh for the density of states, spin-polarised): 5.3 min on 16 vCPUs (AMD EPYC)."]}}